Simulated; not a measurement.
{"formula": "Gd2YCuAl3Si2", "space_group": "Amm2", "property": "magnetic ground state among collinear orders", "method": {"name": "r²SCAN", "program": "dft", "known_error": "On compounds whose moments are Gd's in our tests, it told rightly whether a magnet has a net moment or is an antiferromagnet in 74 of 88, and gave a net moment to 14 of the 68 antiferromagnets. Its competing phases and elements may have used any of our builds. Put on one zero, their energies agreed within 0.13 meV per atom in nine of ten, but about one magnetic run in fifty ended in another state."}, "notes": ["The moments are spins alone, and a site's is that within a sphere whose radius is about 0.4 of its atom's shortest bond.", "r²SCAN can choose the wrong magnetic order in a metal."], "caution": "Some of these results are doubtful; see the notes after them.", "structure": {"cell": {"a": 4.195, "b": 11.995, "c": 6.936}, "sites": [["Gd", "4d", 0, 0.2032, 0], ["Y", "2a", 0, 0, 0.3907], ["Cu", "2a", 0, 0, 0.7942], ["Al", "2b", 0.5, 0, 0.0322], ["Al", "4e", 0.5, 0.1175, 0.6789], ["Si", "4e", 0.5, 0.1656, 0.297]], "relaxed_in": "r²SCAN", "starting_structure": "a calculated one from the Open Quantum Materials Database"}, "values": {"magnetic_order": "antiferromagnetic", "kind_of_order_is_decided_in_this_method": true, "net_moment_μB_per_formula_unit": 0.0, "site_moments_μB": {"Gd": [7.09, -7.09]}, "list_of_orders": [{"order": "the ground state's order (spins opposed in all of the Gd–Gd pairs at 3.65 Å, all at 4.19 Å and none at 4.89 Å)", "energy_meV_per_magnetic_atom": -13.7}, {"order": "spins opposed in none of the Gd–Gd pairs at 3.65 Å, none at 4.19 Å and all at 4.89 Å", "energy_meV_per_magnetic_atom": -12.0}, {"order": "spins opposed in none of the Gd–Gd pairs at 3.65 Å, all at 4.19 Å and all at 4.89 Å", "energy_meV_per_magnetic_atom": -9.0}, {"order": "spins opposed in all of the Gd–Gd pairs at 3.65 Å, all at 4.19 Å and all at 4.89 Å", "energy_meV_per_magnetic_atom": -8.3}, {"order": "parallel spins", "energy_meV_per_magnetic_atom": 0}]}, "ground_state": {"method": "r²SCAN", "program": "dft", "energy_above_hull_meV_per_atom": 22}, "notes_on_the_results": {"notes": ["By their coarse meshes of k-points, the list's energies can be several meV off.", "Spins are opposed in all of the Gd–Gd pairs at 3.65 Å and in all at 4.20 Å. The spins form alternating (102) layers, 2.7 Å apart.", "This is the lowest state found from nine collinear starts. The list's distances and energies, per Gd, are from rougher runs with fewer k-points, on the structure relaxed from parallel spins. With the two compared states relaxed and with the full k-points, this state lies 12.6 meV per Gd below parallel spins. The list leaves out further states, from −6.6 up."]}}